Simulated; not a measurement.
{"formula": "CaCl2", "space_group": "Pnnm", "property": "effective masses", "method": {"name": "r²SCAN+rVV10 without spin–orbit coupling or phonons, as the bare bands' conductivity masses, averaged over each edge's carriers at 300 K", "program": "The DFT code and BoltzTraP2 26.3.1", "known_error": "We have no test on bands as narrow as its holes', whose masses depend strongly on the functional, and whose real carriers often hop as small polarons, while in our tests the electrons' masses of 12 semiconductors were 8% off HSE06's."}, "notes": ["A carrier's mass is the harmonic mean over directions.", "The distance to the next band is the least at one k-point, among the states within 0.1 eV of the edge.", "The remaining notes are on the crystal's structure and ground state.", "A real form can lie above another if it is made at high pressure or temperature. DFT can also misrank two forms, as r²SCAN puts rutile above anatase, and hcp Co above bcc.", "The gap of a halide in r²SCAN+rVV10 is typically 25 to 35% too narrow, by our tests."], "caution": "The crystal's structure or ground state is in some doubt; see the notes after the results.", "values": {"electron_mass_mₑ": 0.94, "electron_masses_by_direction_mₑ": {"along c": 0.62, "along b": 1.3, "along a": 1.3}, "electron_density_of_states_mass_mₑ": 0.96, "effective_density_of_conduction_states_at_300_K_per_cm3": 2.4e+19, "conduction_bottom_at": "Γ", "distance_to_the_next_conduction_band_eV": 0.28, "hole_mass_mₑ": 3.8, "hole_masses_by_direction_mₑ": {"along b": 2.4, "along c": 4.7, "along a": 6.8}, "hole_density_of_states_mass_mₑ": 7.4, "effective_density_of_valence_states_at_300_K_per_cm3": 5e+20, "valence_top_at": "Γ", "distance_to_the_next_valence_band_eV": 0.0}, "structure": {"cell": {"a": 6.16, "b": 6.463, "c": 4.124}, "sites": [["Ca", "2a", 0, 0, 0], ["Cl", "4g", 0.2628, 0.3402, 0]], "relaxed_in": "r²SCAN+rVV10", "starting_structure": "a measured one from the Crystallography Open Database"}, "ground_state": {"method": "r²SCAN+rVV10", "program": "dft", "energy_above_hull_meV_per_atom": 10, "magnetic_order": "none"}, "notes_on_the_results": {"notes": ["The remaining notes are on the crystal's structure and ground state.", "The crystal lies 10 meV per atom above another structure of this formula, one built by analogy in space group Pbca."]}, "run_times": {"this_property": ["r²SCAN+rVV10 single point with band energies, 3 runs (6 atoms, 54 k-points): from 6 s (bands at 14 k-points) to 13 s (bands at 69 k-points) on 4 vCPUs (AMD EPYC), summing to 26 s.", "r²SCAN+rVV10 single point with band energies, 4 runs (6 atoms, 54 k-points): from 6 s (bands at 284 k-points) to 8 s (bands at 320 k-points) on 16 vCPUs (AMD EPYC), summing to 28 s.", "BoltzTraP2, band interpolation and Boltzmann transport (6 atoms, 6 bands, 582 irreducible k-points): 29 s on 4 vCPUs (AMD EPYC).", "Together these used 11 vCPU-minutes."]}}